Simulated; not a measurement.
{"formula": "Mn3O(SeO3)3", "space_group": "C2/m", "property": "band gap", "method": {"name": "HSE06, without phonons or spin–orbit coupling", "program": "dft", "known_error": "In our tests on 44 magnetic insulators of 3d metals, HSE06 missed the measured gap, mostly an edge of absorption, by 0.7 eV on average, and was usually too wide."}, "notes": ["The least direct gap is taken within one spin.", "HSE06 can hold up moments and open a false gap in a compound that is really a metal, as many with one d electron or a mixed valence are.", "Coordinates of k are in the reciprocal axes of the conventional cell.", "The remaining notes are on the crystal's structure and ground state.", "r²SCAN+U can choose the wrong magnetic order, or give one to a crystal that really has none."], "caution": "The crystal's structure or ground state is in some doubt; see the notes after the results.", "structure": {"cell": {"a": 15.663, "b": 6.687, "c": 9.737, "beta": 118.85}, "sites": [["Mn", "4e", 0.25, 0.25, 0], ["Mn", "4f", 0.25, 0.25, 0.5], ["Mn", "4i", 0.1162, 0, 0.0846], ["Se", "4i", 0.0276, 0, 0.3337], ["Se", "4i", 0.3619, 0, 0.3275], ["Se", "4i", 0.3893, 0, 0.8294], ["O", "4i", 0.0159, 0, 0.1417], ["O", "4i", 0.1926, 0, 0.9861], ["O", "4i", 0.2503, 0, 0.3285], ["O", "4i", 0.285, 0, 0.6546], ["O", "8j", 0.1004, 0.2001, 0.4087], ["O", "8j", 0.1342, 0.3041, 0.0795], ["O", "8j", 0.1501, 0.2992, 0.7867]], "relaxed_in": "r²SCAN+U (U = 1.7 eV on Mn)", "starting_structure": "a calculated one from the Materials Project"}, "values": {"band_gap_eV": 1.13, "gap_type": "between opposite spins", "valence_top_at": "zone-boundary point k = (1, 0, −0.5)", "conduction_bottom_at": "zone-boundary point k = (0, 0, 0.5)", "least_direct_gap_eV": 2.4, "least_direct_gap_at": "zone-boundary point k = (0, 0, 0.5)", "sizes_of_the_largest_moments_within_atomic_spheres_μB": {"Mn": 4.19}}, "ground_state": {"method": "r²SCAN+U", "program": "dft", "energy_above_hull_meV_per_atom": 0, "band_gap_eV": 0.0, "magnetic_order": "ferrimagnetic", "kind_of_order_is_decided_in_this_method": false}, "notes_on_the_results": {"notes": ["The valence top is in the minority spin, and the conduction bottom in the other.", "The structure was relaxed as a metal's, since r²SCAN+U leaves it no gap.", "The remaining notes are on the crystal's structure and ground state.", "The magnetic order is undecided, since the lowest states are too close to rank with confidence.", "The gap depends on the order: in r²SCAN+U and on the same k-points, another state, with opposed spins and no net moment, has a gap of 0.25 eV.", "The crystal comes out as a metal with its U, which suits insulators: a U favours moments, and an order of charges or orbitals that would open a gap can be missed."]}, "run_times": {"this_property": ["HSE06 single point with band energies, 2 runs (32 atoms, 36 k-points, spin-polarised): 83 s (bands at 5 k-points) and 97 s (bands at 3 k-points) on 32 vCPUs (AMD EPYC)."]}}